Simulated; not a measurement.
{"formula": "Pd(IO3)2", "space_group": "Pbca", "property": "relaxed structure and ground state", "method": {"name": "RPBE", "program": "dft", "in_general": "The crystal is relaxed with density functional theory in a plane-wave PAW code, using RPBE, a GGA functional, with spin. DFT starts from a learned potential's guess (PET-MAD or PET-OMat) where that lies near the starting structure, and from the starting structure too where the guess goes far. A few collinear magnetic orders are tried wherever a moment survives, and the relaxation keeps the starting symmetry unless such an order lowers it. All this is at 0 K, for perfectly ordered crystals, without zero-point energy, spin–orbit coupling, a Hubbard U or long-range dispersion forces."}, "caution": "Some of these results are doubtful; see the notes after them.", "structure": {"cell": {"a": 6.93, "b": 7.248, "c": 15.259}, "sites": [["Pd", "4a", 0, 0, 0], ["I", "8c", 0.1085, 0.12, 0.3642], ["O", "8c", 0.0445, 0.6823, 0.5995], ["O", "8c", 0.2149, 0.0403, 0.4705], ["O", "8c", 0.1911, 0.7301, 0.3083]], "relaxed_in": "RPBE", "starting_structure": "a measured one from the Crystallography Open Database", "before_relaxation": {"space_group": "Pbca", "cell": {"a": 5.839, "b": 6.037, "c": 15.071}, "sites": [["Pd", "4a", 0, 0, 0], ["I", "8c", 0.0369, 0.0905, 0.3486], ["O", "8c", 0.1213, 0.6716, 0.6045], ["O", "8c", 0.1838, 0.0044, 0.448], ["O", "8c", 0.2449, 0.7341, 0.2859]]}}, "values": {"volume_Å3_per_atom": 21.29, "density_g_per_cm3": 3.95, "formation_energy_eV_per_atom": -0.135, "band_gap_eV": 1.28, "least_direct_gap_eV": 1.35, "magnetic_order": "none"}, "measured": ["Measured at an unlisted temperature: a = 5.839 Å, b = 6.037 Å and c = 15.071 Å (Sun et al., Inorganic Chemistry, 2010; COD 4316838). The relaxed volume is 44.3% larger. In the measured cell, the relaxed fractional coordinates put the farthest atom 0.51 Å from its measured place."], "notes_on_the_results": {"notes": ["Relaxed Pd(IO₃)₂: space group Pbca, 36 atoms in the primitive cell, 21.29 Å³ per atom, 3.95 g/cm³", "Neighbours: Pd has 4 O (2 at 2.04 and 2 at 2.05 Å) [PdO₄ square, angles 86 to 94°]. I has 3 O (1 at 1.81 and 2 at 1.87 Å) [IO₃ trigonal pyramid]. O1 has 1 I at 1.87 Å and 1 Pd at 2.04 Å (I–O–Pd 129°). O2 has 1 I at 1.87 Å and 1 Pd at 2.05 Å (I–O–Pd 128°). O3 has 1 I at 1.81 Å.", "The strongest bonds, judged by their lengths, form layers, and the shortest contact between those is O–O at 3.40 Å.", "DFT ends in this structure from a learned potential's guess, which lay near the starting structure.", "Formation energy: −0.135 eV per atom, from fcc Pd (space group Fm-3m, ferromagnetic in RPBE, unlike the real metal), solid I₂ (space group Cmce) and O₂ molecules.", "Magnetism: no moments survive from a start with parallel spins.", "Band gap (RPBE): 1.28 eV, indirect, from the zone-boundary point k = (0.5, 0.5, 0.5) to a point near k = (0, 0.25, 0). The least direct gap is 1.35 eV, at a point near k = (0, 0.17, 0). Here k is in the reciprocal axes of the conventional cell."], "on_the_method": {"caveats": ["Its layers, chains or molecules are all but unbound in this functional, so its volume probably depends on where the relaxation stopped."]}}, "run_times": {"this_calculation": ["The learned potential PET-MAD, first guess at the structure, which DFT may not use (36 atoms): 17 s on 4 vCPUs (Intel Xeon).", "RPBE single point (36 atoms, 18 k-points, spin-polarised): 48 s on 4 vCPUs (AMD EPYC).", "RPBE relaxation, 3 runs (36 atoms): from 11 s (18 k-points, 2 steps) to 40 s (60 k-points, 2 steps) on 16 vCPUs, summing to 72 s.", "RPBE single point with band energies, 2 runs (36 atoms, 18 k-points): 12 s (bands at 16 k-points) and 14 s (bands at 24 k-points) on 16 vCPUs (AMD EPYC).", "Together these used 30 vCPU-minutes."]}}